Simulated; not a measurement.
{"formula": "YNiGaGe2", "space_group": "Cmmm", "property": "surface energy and work function", "of": {"face": "(1 3 1)", "termination": "NiGaGe2, with 2 Y at 0.43 Å beneath it as cut"}, "method": {"name": "r²SCAN on a slab", "program": "dft", "known_error": "In our r²SCAN tests, work functions were 0.2 eV too low on average and up to 0.7 (37 faces of 16 crystals), and five elements' mean surface energies within 21% of measurement; compounds' are untested."}, "notes": ["The slab has no spin, so any moment that Ni would take up at the face is left out.", "The surface stress is rough: in our test on one face of a metal, it went from 0.8 to 1.9 N/m with the mesh and the thickness.", "The cut breaks 11.9 Y–Ge (3.05 to 3.23 Å), 5.9 Ga–Ge (2.87 Å), 5.9 Y–Ni (3.12 Å), 3.0 Ni–Ga (2.39 Å), 3.0 Ni–Ge (2.35 Å), 3.0 Y–Ga (3.18 Å) and 1.5 Ge–Ge (2.53 Å) bonds per nm², for the two new faces together.", "The slab is bare and stoichiometric. A learned potential (PET-OMat) chose its cut and starting positions, from which r²SCAN relaxed it. A reconstruction may have been missed, and no other thickness was tried."], "structure": {"cell": {"a": 4.083, "b": 21.88, "c": 4.025}, "sites": [["Y", "4i", 0, 0.1684, 0], ["Ni", "4j", 0, 0.3876, 0.5], ["Ga", "4j", 0, 0.0559, 0.5], ["Ge", "4i", 0, 0.4428, 0], ["Ge", "4j", 0, 0.284, 0.5]], "relaxed_in": "r²SCAN", "starting_structure": "a calculated one, made by putting other elements into a structure from the Materials Project or the Crystallography Open Database and relaxing it with the learned potential PET-OMat", "slab": {"atoms": 40, "thickness_A": 10.7, "surface_cell": {"a": 5.73, "b": 11.83, "gamma": 83.3}}}, "values": {"surface_energy_J_per_m2": 1.08, "work_function_eV": 4.04, "tensile_surface_stress_averaged_over_directions_N_per_m": 0.1, "outer_atoms_move_out_from_slab_middle_A": {"Ge": {"least": -0.44, "greatest": -0.03}, "Ni": -0.35, "Ga": -0.26}}, "ground_state": {"method": "r²SCAN", "program": "dft", "energy_above_hull_meV_per_atom": 20, "magnetic_order": "none"}, "run_times": {"this_property": ["The learned potential PET-OMat, first guess at the structure, which DFT may not use (10 atoms): 11 s on 4 vCPUs (AMD EPYC).", "The learned potential PET-OMat, screening and relaxations of candidate slabs, 3 runs (at most 112 atoms): from 22 s (1 face) to 4.1 min (14 faces) on 16 vCPUs (AMD EPYC), summing to 5.3 min.", "r²SCAN relaxation in a fixed cell, 4 runs (cell with vacuum): from 12 s (10 atoms, 81 k-points, 5 steps) to 61 s (40 atoms, 28 k-points, 7 steps) on 16 vCPUs (AMD EPYC), summing to 3.0 min.", "r²SCAN single point, 6 runs: from 20 s (10 atoms, 1,190 k-points) to 1.7 min (30 atoms, 70 k-points, cell with vacuum) on 16 vCPUs, summing to 4.4 min.", "r²SCAN single point (10 atoms, 196 k-points, cell with vacuum): 73 s on 4 vCPUs (Intel Xeon).", "Together these used 3.5 vCPU-hours.", "These runs were for 4 cuts of its faces together."]}}